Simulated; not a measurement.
{"formula": "CsZnAlF6", "space_group": "Imma", "property": "band gap", "method": {"name": "HSE06, without phonons or spin–orbit coupling, but for the values that name the coupling", "program": "dft"}, "values": {"band_gap_eV": 7.56, "gap_type": "direct", "valence_top_at": "Γ", "conduction_bottom_at": "Γ", "least_direct_gap_eV": 7.56, "band_gap_with_spin_orbit_eV": 7.55}, "structure": {"cell": {"a": 7.079, "b": 7.234, "c": 10.142}, "sites": [["Cs", "4e", 0, 0.25, 0.6202], ["Zn", "4a", 0, 0, 0], ["Al", "4c", 0.25, 0.25, 0.25], ["F", "4e", 0, 0.25, 0.2955], ["F", "4e", 0, 0.25, 0.9201], ["F", "16j", 0.2102, 0.0738, 0.1287]], "relaxed_in": "r²SCAN", "starting_structure": "a calculated one from the Alexandria database"}, "ground_state": {"method": "r²SCAN", "program": "dft", "energy_above_hull_meV_per_atom": 0, "band_gap_eV": 5.87, "magnetic_order": "none"}, "notes_on_the_results": {"notes": ["The gap with spin–orbit coupling is HSE06's, less the 0.01 eV that the coupling takes from the gap in r²SCAN on this structure."], "on_the_method": {"known_error": "In our tests on 19 halides to which it gave over 6 eV, HSE06 was 2 eV narrower than the measured gap on average."}}, "run_times": {"this_property": ["HSE06 single point with band energies (18 atoms, 3×3×3 k-mesh, bands at 4 k-points): 13 s on 16 vCPUs (AMD EPYC).", "r²SCAN+SOC single point with band energies (18 atoms, 48 k-points, with a search for the band edges over many further k-points): 18 s on 16 vCPUs (AMD EPYC).", "Together these used 8.3 vCPU-minutes.", "Of these, the runs added for a study of the band edges with spin–orbit coupling (methods run: r²SCAN+SOC) used 4.8 vCPU-minutes.", "A calculation may also rest on runs that weren't added for it."]}}